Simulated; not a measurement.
{"formula": "ThS2", "space_group": "Fm-3m", "property": "refractive index and optical absorption", "method": {"name": "r²SCAN by independent particles, moved to HSE06's gap, without excitons, local fields, phonons or spin–orbit coupling", "program": "dft", "known_error": "In our tests on 54 crystals with direct gaps over 1.2 eV, it missed the refractive index measured below the gap by 3% on average, while Abbe numbers were about a quarter too high, and absorption near the edge was often only half the measured."}, "notes": ["The onsets share the error of HSE06's gap. In our tests on 150 semiconductors to which it gave 1 to 4 eV, HSE06 missed the measured gap by 0.3 eV on average, and was up to about 1 eV too narrow in ionic ones.", "The remaining notes are on the crystal's structure and ground state.", "The gap in r²SCAN is typically 20 to 30% too narrow, by our tests."], "values": {"refractive_index_at_long_wavelengths": 2.67, "electronic_permittivity": 7.13, "refractive_index_at_589_nm": 2.86, "abbe_number": 11, "onset_of_direct_absorption_at_1_per_μm_eV": 3.52, "onset_above_band_gap_eV": 0.18, "onset_of_direct_absorption_at_10_per_μm_eV": 3.58, "direct_absorption_at_589_nm_per_μm": 0, "efficiency_of_an_ideal_solar_cell_0.5_μm_thick_by_direct_absorption_percent": 1.2}, "structure": {"cell": {"a": 6.68}, "sites": [["Th", "4a", 0, 0, 0], ["S", "8c", 0.25, 0.25, 0.25]], "relaxed_in": "r²SCAN", "starting_structure": "a calculated one from the Alexandria database"}, "ground_state": {"method": "r²SCAN", "program": "dft", "energy_above_hull_meV_per_atom": 0, "magnetic_order": "none"}, "notes_on_the_results": {"notes": ["Every transition is moved up by 0.35 eV, which makes the least direct gap 3.36 eV, as in HSE06. That is also its band gap, to within 0.02 eV.", "The transition across r²SCAN's least direct gap, at X, is forbidden or nearly so: its Kane energy 2|p|²/m is under 0.01 eV. The first transition at that point whose mean Kane energy is 1 eV or more lies 0.99 eV higher.", "Up to 10 eV, the mean ε₂, smoothed by 0.1 eV, has peaks of 13 at 4.5 eV, 8.6 at 5.5 eV, 11 at 7.1 eV and 5.1 at 9.2 eV."]}, "run_times": {"this_property": ["HSE06 single point with band energies (3 atoms, 5×5×5 k-mesh, bands at 8 k-points): 6 s on 16 vCPUs (Intel Xeon).", "r²SCAN single point with independent-particle optics (3 atoms, 6×6×6 k-mesh, 39 bands, k·p interpolation between the k-points): 15 s on 4 vCPUs (Intel Xeon).", "r²SCAN single point with independent-particle optics (3 atoms, 6×6×6 k-mesh, 1 k-point for the optics, 19 empty bands): 4 s on 4 vCPUs (Intel Xeon).", "Together these used 2.9 vCPU-minutes."]}}